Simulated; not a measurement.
{"property": "binding energies and charge levels of a defect pair", "host": "In₀.₅Ga₀.₅As, with In and Ga in alternate (001) planes (the real alloy is mostly random)", "formula": "InGaAs2", "space_group": "P-4m2", "defect": "Si on a site of Ga next to an interstitial H", "symbol": "Si_Ga–H_i", "method": "The defects' values and the gaps are calculated by DFT, and not measured. The main ones are the hybrid HSE06's, with r²SCAN's beside them where those were obtained. The program is the DFT code (and for some runs version 0.2.0), a plane-wave PAW code, at 420 eV, with one mean-value k-point in each supercell. In every functional the cell is held at r²SCAN's lattice, and the host's sites and the distances between them are r²SCAN's. At each charge r²SCAN relaxed many starts in the small cell (sites, bonds made or broken, spins and random moves), and the best of those in the main cell. HSE06 then relaxed the best few at the charges that might be stable, with further starts where a carrier might settle on one atom. In the main cell the lowest states' energies add r²SCAN's change from that k-point to a 2×2×2 mesh. Charged cells have Kumagai and Oba's correction (Phys. Rev. B 89, 195205), by our own code, with the static permittivity. Band edges are the perfect crystal's in the same functional, a hybrid's from a coarse mesh plus r²SCAN's change to a fine one, and they aren't shifted to the measured gap. As a check of the size, r²SCAN's lowest structures were relaxed again in the large cell. There is no spin–orbit coupling, dispersion term or vibrational energy. Each run's spin is collinear and fixed. Open shells with no net spin were tried only on dangling bonds in a covalent crystal, or where some moments had turned over by themselves. Holes on separate anions were mostly tried only with parallel spins, so their net spin is undecided.", "known_error": "Against 60 measured levels of pairs, most of them in Si and none a deep one in an oxide, this method's HSE06 missed by 0.09 eV on average and by at most 0.42, so close levels or spins may be in the wrong order, and 14 of the 60 came out metastable or at or beyond a band's edge. Against 18 measured binding energies HSE06 missed by 0.21 eV on average and by at most 0.74, nearly always binding too strongly. Other functionals' values weren't checked against measurements. Levels in wide-gap oxides and nitrides are probably less sure, since they move with the share of exact exchange. The large cell moved about 95% of r²SCAN's levels and bindings by 0.09 eV or less, though it tends to move a layered host's further. Searching 61 defects again, with three times the random moves, found a lower state in HSE06 for 5 of them, by 0.2 to 0.5 eV, and at 7 of 183 stable charges.", "definitions": "The two parts are nearest neighbours of their kinds of site, and an interstitial lies beside its partner or on an atom beside it. A binding energy is the separate parts' energy less the pair's, so it's positive where they attract. At a fixed charge the parts share it in the cheapest way that their counted states allow, which may leave a hole (h⁺) or an electron (e⁻) to the crystal. At a given Fermi level each has its own stable charge, and electrons come and go at that level. A neutral defect is the lowest of its neutral state and its charged ones with their carriers given to the crystal, at the band's edge or self-trapped. Each charge has the lowest sites, shape and spin that were found for it, so a level may join states on unlike sites. Levels are thermodynamic. Stable charges, structures and unlabelled values are HSE06's. A level at or just beyond an edge is of a localised state, and may lie inside the real gap, above all where HSE06's is too narrow. Another functional's values are for the same charges, from its own valence band, and may lie outside its own gap. They're left out where no such state was obtained in it, or its lowest isn't counted. A state isn't counted if a carrier has over 30% of its weight spread on the far half of the atoms, so shallow, hydrogen-like levels are missing, and such a donor or acceptor shows as charged across the gap. Nor is one in which the host breaks down at an extreme charge, by joining its anions with more holes than the parts bring or by further atoms leaving their sites, though most that have a milder charge's shape do count, as do most pairs with v_O at +2. Such states weren't searched in full. A state's energy is its cell's less the perfect cell's, with its electrons exchanged at the valence band's top and no reservoir for its atoms. Its nearest atoms are in Å from its middle. An atom's moment is the spin in its share of the cell, which can be a neighbour's dangling bond's. A small v is a vacancy.", "notes_with_values_in_HSE06_unless_they_name_another_method": ["Some of these results are doubtful; see the notes after them."], "band_gap_eV": {"HSE06": 0.63, "r2SCAN": 0.29}, "binding_energies": {"at_fixed_charge": [{"reaction": "Si_Ga(+1) + H_i(+1) → Si_Ga–H_i(+2)", "binding_eV": {"HSE06": -0.2, "r2SCAN": -0.2, "r2SCAN_in_the_large_cell": -0.21}}, {"reaction": "Si_Ga(+1) + H_i(+1) + 2 e⁻ → Si_Ga–H_i(0)", "binding_eV": {"HSE06": 0.5}}], "by_fermi_level_in_HSE06": [{"fermi_level": "the valence band's top", "reaction": "Si_Ga(+1) + H_i(+1) → Si_Ga–H_i(+2)", "binding_eV": {"HSE06": -0.2}}, {"fermi_level": "mid-gap", "reaction": "Si_Ga(+1) + H_i(+1) + 2 e⁻ → Si_Ga–H_i(0)", "binding_eV": {"HSE06": -0.13}}, {"fermi_level": "the conduction band's bottom", "reaction": "Si_Ga(+1) + H_i(+1) + 2 e⁻ → Si_Ga–H_i(0)", "binding_eV": {"HSE06": 0.5}}], "between_neutral_defects_in_HSE06": {"binding_eV": {"HSE06": 0.5}, "with_their_carriers_in_the_crystal": ["Si_Ga(+1)", "H_i(+1)"]}}, "stable_charges_in_HSE06": [2, 0], "charge_transition_levels": [{"transition": "(+2/0)", "above_valence_band_eV": {"HSE06": 0.28, "r2SCAN": 0.06, "r2SCAN_in_the_large_cell": 0.06}, "below_conduction_band_in_HSE06_eV": 0.35}], "levels_of_metastable_charges_between": [{"transition": "(+2/+1)", "above_valence_band_eV": {"HSE06": 0.61, "r2SCAN": 0.35}, "below_conduction_band_in_HSE06_eV": 0.02}], "parts_alone": {"Si_Ga": {"stable_charges_in_HSE06": [1], "charge_transition_levels": []}, "H_i": {"stable_charges_in_HSE06": [1], "charge_transition_levels": []}}, "states": [{"method": "HSE06, with r²SCAN's change to the finer mesh in its energy", "charge": 2, "stable_for_fermi_levels_eV": [0.0, 0.28], "net_spin_μB": 0, "structure": "One Si lies on a 4-fold site of Ga, with 4 As at 2.37 to 2.40 Å and 1 H at 2.96 Å. One H lies between the sites, with 1 As at 1.53 Å. Those two atoms are 2.96 Å apart. Of the host's other atoms, these have drawn apart: As–Ga from 2.48 to 3.60 Å.", "energy_eV": {"HSE06": 3132.43}, "of_which_Kumagai_Oba_correction_eV": 0.322, "nearest_atoms": ["Si 1.46 0.00 0.26", "H -1.46 0.00 -0.26", "As -0.35 0.00 -1.31", "Ga -3.42 0.00 0.56", "As 3.40 0.00 -1.11", "As 1.29 -2.01 1.57", "As 1.29 2.00 1.57", "As -2.92 2.11 1.64", "As -2.92 -2.12 1.64", "In -0.77 2.20 -2.79", "In -0.77 -2.20 -2.79"], "next_state_found": {"method": "HSE06, with r²SCAN's change to the finer mesh in its energy", "higher_by_eV": {"HSE06": 0.1}, "net_spin_μB": 0, "structure": "One H lies between the sites, with 1 As at 1.53 Å. One Si lies on a 4-fold site of Ga, with 4 As at 2.38 to 2.41 Å and 1 H at 2.93 Å. Those two atoms are 2.93 Å apart. Of the host's other atoms, these have drawn apart: As–In from 2.62 to 3.55 Å."}}, {"method": "HSE06, with r²SCAN's change to the finer mesh in its energy", "charge": 1, "stable_for_fermi_levels_eV": null, "net_spin_μB": 1, "structure": "One H lies between the sites, with 1 Si at 1.54 Å and 1 As at 1.96 Å. One Si lies 0.38 Å from a 4-fold site of Ga, with 1 H at 1.54 Å and 3 As at 2.37 to 2.39 Å. Those two atoms are 1.54 Å apart. Its largest moments, in μB, are 0.51 on As, 0.13 on H and 0.10 on Si.", "energy_eV": {"HSE06": 3133.04}, "of_which_Kumagai_Oba_correction_eV": 0.079}, {"method": "HSE06, with r²SCAN's change to the finer mesh in its energy", "charge": 0, "stable_for_fermi_levels_eV": [0.28, 0.63], "net_spin_μB": 0, "structure": "One H lies between the sites, with 1 Si at 1.52 Å, 2 In at 2.67 Å, 1 Ga at 2.74 Å and 5 As at 2.78 to 3.12 Å. One Si lies 0.75 Å from a 4-fold site of Ga, with 1 H at 1.52 Å and 4 As at 2.38 to 2.96 Å. Those two atoms are 1.52 Å apart.", "energy_eV": {"HSE06": 3132.985}, "of_which_Kumagai_Oba_correction_eV": 0, "nearest_atoms": ["H 0.00 -0.60 -0.46", "Si 0.00 0.60 0.46", "As 0.00 -0.91 2.31", "As 2.12 1.23 -0.48", "As -2.12 1.23 -0.48", "In 2.10 -0.86 -2.09", "In -2.10 -0.86 -2.09", "Ga 0.00 -2.97 0.90", "As 0.00 3.07 2.09", "As 2.08 -2.93 -0.47", "As -2.08 -2.93 -0.47", "As 0.00 -0.86 -3.66"]}], "search": {"charges_tried": [-2, -1, 0, 1, 2, 3, 4], "r2SCAN_relaxations_in_the_small_cell": 365, "r2SCAN_relaxations_in_the_main_cell": 32, "HSE06_relaxations": 8}, "host_crystal": {"lattice": "relaxed in r²SCAN", "primitive_cell_Å": ["4.1527 0.0000 0.0000", "0.0000 4.1527 0.0000", "0.0000 0.0000 5.9236"], "atoms_Å": ["In 0.0000 0.0000 0.0000", "Ga 2.0764 2.0764 2.9618", "As 0.0000 2.0764 1.5987", "As 2.0764 0.0000 4.3249"], "static_permittivity_in_r2SCAN_xx_yy_zz": [13.7, 13.7, 13.3], "supercells": {"small": {"atoms": 64, "nearest_image_Å": 11.7}, "main": {"atoms": 216, "nearest_image_Å": 17.6, "matrix": [[3, -3, 0], [3, 3, 0], [0, 0, 3]], "k_point": [0.23, -0.23, -0.25]}, "large": {"atoms": 408, "nearest_image_Å": 24.2}}}, "notes_on_the_results": {"notes_with_values_in_HSE06_unless_they_name_another_method": ["Si_Ga–H_i(+2) is metastable: in r²SCAN the same atoms are 0.12 eV lower as another defect, which isn't counted and wasn't itself searched. There: One Si lies on a 4-fold site of In, with 4 As at 2.38 to 2.41 Å and 1 H at 2.96 Å. One In lies 0.59 Å from a 4-fold site of Ga, with 1 H at 2.18 Å and 3 As at 2.57 to 2.59 Å. One H lies between the sites, with 1 As at 1.53 Å."]}, "run_times": ["search of many r²SCAN relaxations, four at a time, in the small cell, 11 runs (64 to 65 atoms): 1,104 to 2,739 s each on 16 vCPUs (AMD EPYC, Intel Xeon).", "r²SCAN relaxation, in the main cell, 33 runs: 7 to 27 s each on one H100.", "HSE06 band edges, in the primitive cell (4 atoms): 13 s on 32 vCPUs (AMD EPYC).", "r²SCAN band edges, in the primitive cell, 2 runs (4 atoms): 5 to 14 s each on 32 vCPUs (AMD EPYC).", "HSE06 relaxation, in the main cell, 9 runs: 20 to 53 s each on one H100.", "r²SCAN single point, in the main cell on 2×2×2 k-points, 13 runs: 12 to 23 s each on one H100.", "HSE06 relaxation, in the main cell, which ended unfinished: 57 s on one H100.", "r²SCAN single point, in the main cell, 5 runs: 5 to 9 s each on one H100.", "r²SCAN relaxation, in the large cell, 3 runs: 15 to 20 s each on one H100."]}